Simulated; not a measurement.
{"formula": "Ca2LaMoO6", "space_group": "P2_1/c", "property": "Bader charges", "method": {"name": "r²SCAN+U (U = 2.7 eV on Mo), with Bader's analysis of the density", "program": "our DFT code", "known_error": "In our tests on over 100 crystals, our DFT code's and VASP's mean charges of an element differed by 0.01 e in the median, and by about 0.3 e at most, in perchlorates, where our DFT code's match a calculation with all the electrons."}, "notes": ["Sites are numbered by element in the order of the structure's list, and are given only where an element's atoms differ by 0.05 e or more.", "A Bader charge is not an oxidation state: in a salt it's usually smaller, and in an alloy it also counts how the atoms share the space.", "Our own script averages the atoms' charges, and gives any maximum of the density on a bond between two like atoms of a non-metal or metalloid to those atoms.", "The remaining notes are on the crystal's structure and ground state.", "The gap in r²SCAN+U may be too narrow, but a U on Mo or W can also open a gap in a crystal that is really a metal.", "r²SCAN+U can choose the wrong magnetic order, or give one to a crystal that really has none.", "A U can give moments to a compound with one d electron that really has none, as it does the metal SrVO₃, and VO₂, whose ions really pair."], "caution": "The crystal's structure or ground state is in some doubt; see the notes after the results.", "structure": {"cell": {"a": 5.608, "b": 5.981, "c": 9.964, "beta": 124.37}, "sites": [["Ca", "4e", 0.2283, 0.0523, 0.7379], ["La", "2a", 0, 0, 0], ["Mo", "2d", 0.5, 0, 0.5], ["O", "4e", 0.1694, 0.1598, 0.4566], ["O", "4e", 0.2492, 0.7197, 0.4149], ["O", "4e", 0.3999, 0.0769, 0.2755]], "relaxed_in": "r²SCAN+U (U = 2.7 eV on Mo)", "starting_structure": "a guess, made by putting other elements into a known structure and scaling its cell"}, "values": {"mean_charges_e": {"Ca": 1.59, "La": 2.11, "Mo": 2.67, "O": -1.33}, "charges_of_unlike_sites_e": {"O1": -1.29, "O2": -1.35, "O3": -1.34}, "mean_basin_volumes_Å3": {"Ca": 12.1, "La": 18.4, "Mo": 9.4, "O": 14.3}}, "ground_state": {"method": "r²SCAN+U", "program": "our DFT code", "energy_above_hull_meV_per_atom": 85, "magnetic_order": "ferromagnetic", "kind_of_order_is_decided_in_this_method": false}, "notes_on_the_results": {"notes": ["The remaining notes are on the crystal's structure and ground state.", "The crystal's relaxation moved far from the starting structure.", "The magnetic order is undecided, since the lowest states are too close to rank with confidence.", "The gap depends on the order: in r²SCAN+U and on the same k-points, another state, with opposed spins and no net moment, has a gap that is 0.37 eV wider."]}, "run_times": {"this_property": ["Our DFT code, r²SCAN+U single point with Bader charges (20 atoms, 160 k-points, spin-polarised): 51 s on 16 vCPUs (AMD EPYC)."]}}